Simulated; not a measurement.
{"formula": "Ba2Pt4AuIn3", "space_group": "P-4m2", "property": "plasma frequency and Fermi velocity", "method": {"name": "r²SCAN", "program": "The DFT code and BoltzTraP2 26.3.1", "known_error": "In our tests on 28 metals, its plasma frequencies missed the measured ones by 13% in the median and were mostly too high, most of all in the magnets Fe and FeSn, at 1.7 and 2.6 times the measured."}, "notes": ["BoltzTraP2 interpolated the bands from 576 irreducible k-points. The sums over the Fermi surface are at 300 K, without spin–orbit coupling. The plasma frequency is Drude's, unscreened. All electrons are taken to have one mean free path λ, which isn't calculated. Correlations that make electrons heavier are left out."], "values": {"plasma_frequency_eV": 4.23, "rms_fermi_velocity_1e5_m_per_s": 6.0, "resistivity_times_mean_free_path_1e-16_ohm_m2": 17.5, "lowest_plasma_frequency_eV": 2.79, "highest_plasma_frequency_eV": 4.79, "resistivity_times_mean_free_path_along_best_axis_1e-16_ohm_m2": 13.9, "resistivity_times_mean_free_path_along_worst_axis_1e-16_ohm_m2": 35.7}, "structure": {"cell": {"a": 4.731, "c": 10.758}, "sites": [["Ba", "2g", 0, 0.5, 0.249], ["Pt", "1a", 0, 0, 0], ["Pt", "1b", 0.5, 0.5, 0], ["Pt", "2g", 0, 0.5, 0.6336], ["Au", "1c", 0.5, 0.5, 0.5], ["In", "1d", 0, 0, 0.5], ["In", "2g", 0, 0.5, 0.8807]], "relaxed_in": "r²SCAN", "starting_structure": "a calculated one from the Alexandria database"}, "ground_state": {"method": "r²SCAN", "program": "dft", "energy_above_hull_meV_per_atom": 61, "magnetic_order": "none"}, "notes_on_the_results": {"notes": ["The plasma frequency is 4.79 eV in the ab plane and 2.79 along c, with a root mean square of 4.23. On their own k-mesh, these sums have 0.46 states per eV and atom at the Fermi level.", "The resistivity times λ is 13.9 × 10⁻¹⁶ Ω m² in the ab plane and 35.7 along c, with a harmonic mean of 17.5."]}, "run_times": {"this_property": ["r²SCAN single point with band energies (10 atoms, 196 k-points, bands at 40 k-points): 43 s on 4 vCPUs (AMD EPYC).", "r²SCAN single point with band energies, 6 runs (10 atoms, 196 k-points): from 18 s (bands at 98 k-points) to 47 s (bands at 320 k-points) on 16 vCPUs (AMD EPYC), summing to 3.5 min.", "BoltzTraP2, band interpolation and Boltzmann transport, 4 runs (10 atoms, 9 bands): from 4 s (40 irreducible k-points) to 6 s (576 irreducible k-points) on 4 vCPUs (AMD EPYC), summing to 21 s.", "Together these used 61 vCPU-minutes."]}}